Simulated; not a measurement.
{"formula": "Y2Rh4Pt2B", "space_group": "I4/mmm", "property": "electric field gradients and quadrupole couplings", "method": {"name": "r²SCAN", "program": "dft", "known_error": "These runs use's own PAW data, which differ from the ground state's."}, "notes": ["The gradients are for atoms at rest. Vzz is the tensor's principal value of largest size. A coupling is the size of eQVzz/h, for the isotope's tabulated quadrupole moment Q (Stone, IAEA, INDC(NDS)-0833, 2021).", "Spin–orbit coupling is left out, which can move the gradients at and beside Pt. In our tests it moved some heavy elements' by next to nothing, and Bi's in Bi₂Se₃ by over half.", "We haven't compared a gradient at Pt with measurement, so the known error doesn't cover it."], "caution": "Some of these results are doubtful; see the notes after them.", "values": {"sites": {"Y": {"Vzz_1e21_V_per_m2": 1.0, "asymmetry": 0.0}, "Rh": {"Vzz_1e21_V_per_m2": -2.97, "asymmetry": 0.35}, "Pt": {"Vzz_1e21_V_per_m2": -12.2, "asymmetry": 0.0, "Vzz_axis": "along c (towards a neighbouring B)"}, "B": {"Vzz_1e21_V_per_m2": 0.17, "asymmetry": 0.0, "isotope": "11B", "quadrupole_coupling_size_MHz": 0.167, "highest_NQR_line_MHz": 0.084}}}, "structure": {"cell": {"a": 5.847, "c": 8.137}, "sites": [["Y", "4d", 0, 0.5, 0.25], ["Rh", "8h", 0.2553, 0.2553, 0], ["Pt", "4e", 0, 0, 0.2603], ["B", "2a", 0, 0, 0]], "relaxed_in": "r²SCAN", "starting_structure": "a calculated one from the Alexandria database"}, "ground_state": {"method": "r²SCAN", "program": "dft", "energy_above_hull_meV_per_atom": 0, "magnetic_order": "none"}, "notes_on_the_results": {"notes": ["By Löwdin's projections in the DFT code, Pt's d orbitals hold 8.89 electrons, and dxy + dx²−y² − (dxz + dyz)/2 − dz² is +0.20, with z along the axis of Vzz. These counts move charge from anions to cations, so they compare only between sites with like neighbours, and to about 0.03 electron. A positive imbalance makes Vzz more positive, but uneven p orbitals, which aren't counted, often outweigh it.", "The gradient at Pt is what is left of large parts that cancel.", "At Y, Rh and B, a coarser mesh of k-points may change the gradient by up to a quarter, or by 0.04 × 10²¹ V/m² where it is small."]}, "run_times": {"this_property": ["r²SCAN single point with electric field gradients (9 atoms, 14×14×14 k-mesh): 1.9 min on 4 vCPUs (Intel Xeon).", "r²SCAN single point with electric field gradients on a coarser k-mesh as a check (9 atoms, 11×11×11 k-mesh): 34 s on 4 vCPUs (Intel Xeon).", "r²SCAN single point (9 atoms, 600 k-points): 12 s on 4 vCPUs (AMD EPYC).", "Together these used 11 vCPU-minutes."]}}